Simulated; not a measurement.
{"formula": "SrTeO4", "space_group": "I4_1/a", "property": "electric field gradients and quadrupole couplings", "method": {"name": "r²SCAN", "program": "dft", "known_error": "In our tests on 74 crystals, 83 quadrupole couplings of various elements lay typically 10% from the measured ones, and within 25% four times in five, though small ones can be far off."}, "notes": ["The gradients are for atoms at rest. Vzz is the tensor's principal value of largest size. A coupling is the size of eQVzz/h, for the isotope's tabulated quadrupole moment Q (Stone, IAEA, INDC(NDS)-0833, 2021).", "Spin–orbit coupling is left out, which can move the gradients at and beside Te. In our tests it moved some heavy elements' by next to nothing, and Bi's in Bi₂Se₃ by over half.", "The remaining notes are on the crystal's structure and ground state.", "The gap in r²SCAN is typically 20 to 30% too narrow, by our tests."], "values": {"sites": {"Sr": {"Vzz_1e21_V_per_m2": -0.94, "asymmetry": 0.0, "isotope": "87Sr", "quadrupole_coupling_size_MHz": 6.96, "highest_NQR_line_MHz": 1.16}, "Te": {"Vzz_1e21_V_per_m2": 4.43, "asymmetry": 0.0}, "O": {"Vzz_1e21_V_per_m2": 15.4, "asymmetry": 0.06, "Vzz_axis": "towards a neighbouring Te", "isotope": "17O", "quadrupole_coupling_size_MHz": 9.56, "highest_NQR_line_MHz": 2.87}}}, "structure": {"origin_choice": 2, "cell": {"a": 5.467, "c": 11.939}, "sites": [["Sr", "4a", 0, 0.25, 0.125], ["Te", "4b", 0, 0.25, 0.625], ["O", "16f", 0.1509, 0.0128, 0.7075]], "relaxed_in": "r²SCAN", "starting_structure": "a calculated one from the Open Quantum Materials Database"}, "ground_state": {"method": "r²SCAN", "program": "dft", "energy_above_hull_meV_per_atom": 48, "magnetic_order": "none"}, "notes_on_the_results": {"notes": ["Among the atoms of O, Vzz lies along 4 different directions.", "By Löwdin's projections, O's p orbital along the axis of Vzz holds 1.41 electrons, and the two across it 1.80 each on average. These counts move charge from anions to cations, so they compare only between sites with like neighbours, and to about 0.03 electron. In our tests such counts followed large changes of a gradient, but not always those of about 10%.", "The remaining notes are on the crystal's structure and ground state.", "The crystal lies 48 meV per atom above another structure of this formula, a measured one (COD 2020520) in space group Pbcn."]}, "run_times": {"this_property": ["r²SCAN single point with electric field gradients (12 atoms, 200 k-points): 8 s on 4 vCPUs (Intel Xeon).", "r²SCAN single point (12 atoms, 200 k-points): 13 s on 4 vCPUs (Intel Xeon).", "Together these used 84 vCPU-seconds."]}}